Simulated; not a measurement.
{"series": "Quadrupole couplings: perfect cells of amorphous In–Ga–Zn oxides with In:Zn = 3:1", "what_changes": "Ga's share of the cations, and the rate of cooling where the members' names differ in it", "about": "These values are gathered from the members' own records, and the series may have further members that aren't given here. A pair of members is compared in the methods that have both. The methods disagree on it if two put it in opposite orders, each by more than any stated margin, and it's otherwise too close to tell if one is within that margin. Signs are counted likewise. A percentage is null where the mean size is within the margin. Agreement between methods doesn't show that they're right.", "quantities": [{"quantity": "the mean over a film of the mean size of ¹¹⁵In's C_Q over a cell's atoms, in MHz", "methods_and_checks": ["Plane-wave PAW DFT in VASP 6.6.1, with the potentials In_d, Ga_d_GW, Zn, O and H, at 450 eV, in a periodic amorphous cell of about 72 metal atoms, made self-consistent at the one k-point (¼, ¼, ¼). Each run begins with a rough one in PBEsol, which in a charged cell gives a BRMIX warning, as it starts from neutral atoms. Every run is a single point at a structure that r²SCAN relaxed in our DFT code, in a cell that a learned potential had quenched. r²SCAN and LAK are meta-GGAs, and HSE06 is a screened hybrid. A quadrupole coupling, as NMR sees it, is C_Q = eQV_zz/h, where V_zz is the largest principal value in size of the electric field gradient at the nucleus, with the atoms at rest and no spin. η is that tensor's asymmetry, from 0 to 1, and near 1 the sign of C_Q means little. Q is 2.85783 for ²H, −25.58 for ¹⁷O, 772 for ¹¹⁵In, 107 for ⁷¹Ga and 122 for ⁶⁷Zn, in mb (Pyykkö, Mol. Phys. 116, 1328, 2018), the last good to 8%. The cores are frozen, so their polarisation is left out. Semicore r²SCAN frees the s and p shells under the metals' d shells, with their _sv_GW potentials at 520 eV. In, Ga and Zn count as bonded to O within 2.65, 2.35 and 2.5 Å, and to H within 2.45, 2.2 and 2.25, and H to O within 1.3. Against PySCF's r²SCAN with all electrons in 11 small molecules, the gradients at In, Ga and Zn were on average 10 to 12% too small with the usual potentials, and 2 to 4% with semicore ones, which free the next s and p shells. With either they were about 4% too small at O, and 3% too large at H. In four cells of amorphous InGaZnO₄, semicore potentials raised In's by 10%, Ga's by 9% and Zn's by 4%. No value here is corrected for that. In five defects' cells with the usual potentials, a cutoff of 600 eV or four k-points moved an element's in r²SCAN by under 1% on average. No larger cell was tried, and no second code has repeated a film. Against seven measured couplings of Zn, Ga and O in crystalline oxides and hydroxides, r²SCAN's median miss was 20%, which misses our bar of 15%, LAK's 20% and HSE06's 18%. r²SCAN's were 20 to 26% too small at three Ga, 43% at the one Zn, and up to 17% too large at three O. With semicore potentials, which we tried afterwards, its median miss was 18%. We found none at In or H, or in a film. The methods share their atoms, so they can agree on a difference that is only the sample's scatter."], "members": [{"member": "In:Ga:Zn = 3:1:1, cooled at 10 K/ps", "note": "Over 8 values, with a standard error of about 3.", "r²SCAN": 201.0, "LAK": 199.0, "HSE06": 212.0, "semicore r²SCAN": 219.0}, {"member": "In:Ga:Zn = 3:2:1, cooled at 10 K/ps", "note": "Over 8 values, with a standard error of about 5.", "r²SCAN": 205.0, "LAK": 203.0, "HSE06": 216.0, "semicore r²SCAN": 223.0}], "agreement": {"margin": 7.0, "all methods": {"on_each_member's_sign": {"agree": 2, "disagree": 0}, "on_each_pair's_order": {"agree": 0, "disagree": 0, "too_close_to_tell": 1}}, "LAK against r²SCAN": {"on_each_member's_sign": {"agree": 2, "disagree": 0}, "on_each_pair's_order": {"agree": 0, "disagree": 0, "too_close_to_tell": 1}, "mean_difference": -2.0, "mean_absolute_difference_as_percent_of_the_mean_size": 1.0, "mean_absolute_difference_in_changes_between_members_as_percent_of_their_mean_size": null}, "HSE06 against r²SCAN": {"on_each_member's_sign": {"agree": 2, "disagree": 0}, "on_each_pair's_order": {"agree": 0, "disagree": 0, "too_close_to_tell": 1}, "mean_difference": 11.0, "mean_absolute_difference_as_percent_of_the_mean_size": 5.4, "mean_absolute_difference_in_changes_between_members_as_percent_of_their_mean_size": null}, "semicore r²SCAN against r²SCAN": {"on_each_member's_sign": {"agree": 2, "disagree": 0}, "on_each_pair's_order": {"agree": 0, "disagree": 0, "too_close_to_tell": 1}, "mean_difference": 18.0, "mean_absolute_difference_as_percent_of_the_mean_size": 8.9, "mean_absolute_difference_in_changes_between_members_as_percent_of_their_mean_size": null}}}, {"quantity": "the mean over a film of the mean size of ¹⁷O's C_Q over a cell's atoms, in MHz", "methods_and_checks": ["Plane-wave PAW DFT in VASP 6.6.1, with the potentials In_d, Ga_d_GW, Zn, O and H, at 450 eV, in a periodic amorphous cell of about 72 metal atoms, made self-consistent at the one k-point (¼, ¼, ¼). Each run begins with a rough one in PBEsol, which in a charged cell gives a BRMIX warning, as it starts from neutral atoms. Every run is a single point at a structure that r²SCAN relaxed in our DFT code, in a cell that a learned potential had quenched. r²SCAN and LAK are meta-GGAs, and HSE06 is a screened hybrid. A quadrupole coupling, as NMR sees it, is C_Q = eQV_zz/h, where V_zz is the largest principal value in size of the electric field gradient at the nucleus, with the atoms at rest and no spin. η is that tensor's asymmetry, from 0 to 1, and near 1 the sign of C_Q means little. Q is 2.85783 for ²H, −25.58 for ¹⁷O, 772 for ¹¹⁵In, 107 for ⁷¹Ga and 122 for ⁶⁷Zn, in mb (Pyykkö, Mol. Phys. 116, 1328, 2018), the last good to 8%. The cores are frozen, so their polarisation is left out. Semicore r²SCAN frees the s and p shells under the metals' d shells, with their _sv_GW potentials at 520 eV. In, Ga and Zn count as bonded to O within 2.65, 2.35 and 2.5 Å, and to H within 2.45, 2.2 and 2.25, and H to O within 1.3. Against PySCF's r²SCAN with all electrons in 11 small molecules, the gradients at In, Ga and Zn were on average 10 to 12% too small with the usual potentials, and 2 to 4% with semicore ones, which free the next s and p shells. With either they were about 4% too small at O, and 3% too large at H. In four cells of amorphous InGaZnO₄, semicore potentials raised In's by 10%, Ga's by 9% and Zn's by 4%. No value here is corrected for that. In five defects' cells with the usual potentials, a cutoff of 600 eV or four k-points moved an element's in r²SCAN by under 1% on average. No larger cell was tried, and no second code has repeated a film. Against seven measured couplings of Zn, Ga and O in crystalline oxides and hydroxides, r²SCAN's median miss was 20%, which misses our bar of 15%, LAK's 20% and HSE06's 18%. r²SCAN's were 20 to 26% too small at three Ga, 43% at the one Zn, and up to 17% too large at three O. With semicore potentials, which we tried afterwards, its median miss was 18%. We found none at In or H, or in a film. The methods share their atoms, so they can agree on a difference that is only the sample's scatter."], "members": [{"member": "In:Ga:Zn = 3:1:1, cooled at 10 K/ps", "note": "Over 8 values, with a standard error of about 0.06.", "r²SCAN": 3.35, "LAK": 3.12, "HSE06": 3.51, "semicore r²SCAN": 3.34}, {"member": "In:Ga:Zn = 3:2:1, cooled at 10 K/ps", "note": "Over 8 values, with a standard error of about 0.03.", "r²SCAN": 3.73, "LAK": 3.49, "HSE06": 3.89, "semicore r²SCAN": 3.73}], "agreement": {"margin": 0.08, "all methods": {"on_each_member's_sign": {"agree": 2, "disagree": 0}, "on_each_pair's_order": {"agree": 1, "disagree": 0}}, "LAK against r²SCAN": {"on_each_member's_sign": {"agree": 2, "disagree": 0}, "on_each_pair's_order": {"agree": 1, "disagree": 0}, "mean_difference": -0.235, "mean_absolute_difference_as_percent_of_the_mean_size": 6.6, "mean_absolute_difference_in_changes_between_members_as_percent_of_their_mean_size": 2.6}, "HSE06 against r²SCAN": {"on_each_member's_sign": {"agree": 2, "disagree": 0}, "on_each_pair's_order": {"agree": 1, "disagree": 0}, "mean_difference": 0.16, "mean_absolute_difference_as_percent_of_the_mean_size": 4.5, "mean_absolute_difference_in_changes_between_members_as_percent_of_their_mean_size": 0.0}, "semicore r²SCAN against r²SCAN": {"on_each_member's_sign": {"agree": 2, "disagree": 0}, "on_each_pair's_order": {"agree": 1, "disagree": 0}, "mean_difference": -0.005, "mean_absolute_difference_as_percent_of_the_mean_size": 0.1, "mean_absolute_difference_in_changes_between_members_as_percent_of_their_mean_size": 2.6}}}, {"quantity": "the mean over a film of the mean size of ⁶⁷Zn's C_Q over a cell's atoms, in MHz", "methods_and_checks": ["Plane-wave PAW DFT in VASP 6.6.1, with the potentials In_d, Ga_d_GW, Zn, O and H, at 450 eV, in a periodic amorphous cell of about 72 metal atoms, made self-consistent at the one k-point (¼, ¼, ¼). Each run begins with a rough one in PBEsol, which in a charged cell gives a BRMIX warning, as it starts from neutral atoms. Every run is a single point at a structure that r²SCAN relaxed in our DFT code, in a cell that a learned potential had quenched. r²SCAN and LAK are meta-GGAs, and HSE06 is a screened hybrid. A quadrupole coupling, as NMR sees it, is C_Q = eQV_zz/h, where V_zz is the largest principal value in size of the electric field gradient at the nucleus, with the atoms at rest and no spin. η is that tensor's asymmetry, from 0 to 1, and near 1 the sign of C_Q means little. Q is 2.85783 for ²H, −25.58 for ¹⁷O, 772 for ¹¹⁵In, 107 for ⁷¹Ga and 122 for ⁶⁷Zn, in mb (Pyykkö, Mol. Phys. 116, 1328, 2018), the last good to 8%. The cores are frozen, so their polarisation is left out. Semicore r²SCAN frees the s and p shells under the metals' d shells, with their _sv_GW potentials at 520 eV. In, Ga and Zn count as bonded to O within 2.65, 2.35 and 2.5 Å, and to H within 2.45, 2.2 and 2.25, and H to O within 1.3. Against PySCF's r²SCAN with all electrons in 11 small molecules, the gradients at In, Ga and Zn were on average 10 to 12% too small with the usual potentials, and 2 to 4% with semicore ones, which free the next s and p shells. With either they were about 4% too small at O, and 3% too large at H. In four cells of amorphous InGaZnO₄, semicore potentials raised In's by 10%, Ga's by 9% and Zn's by 4%. No value here is corrected for that. In five defects' cells with the usual potentials, a cutoff of 600 eV or four k-points moved an element's in r²SCAN by under 1% on average. No larger cell was tried, and no second code has repeated a film. Against seven measured couplings of Zn, Ga and O in crystalline oxides and hydroxides, r²SCAN's median miss was 20%, which misses our bar of 15%, LAK's 20% and HSE06's 18%. r²SCAN's were 20 to 26% too small at three Ga, 43% at the one Zn, and up to 17% too large at three O. With semicore potentials, which we tried afterwards, its median miss was 18%. We found none at In or H, or in a film. The methods share their atoms, so they can agree on a difference that is only the sample's scatter."], "members": [{"member": "In:Ga:Zn = 3:1:1, cooled at 10 K/ps", "note": "Over 8 values, with a standard error of about 0.8.", "r²SCAN": 22.2, "LAK": 22.6, "HSE06": 22.7, "semicore r²SCAN": 23.0}, {"member": "In:Ga:Zn = 3:2:1, cooled at 10 K/ps", "note": "Over 8 values, with a standard error of about 0.2.", "r²SCAN": 20.8, "LAK": 21.2, "HSE06": 21.3, "semicore r²SCAN": 21.6}], "agreement": {"margin": 1.1, "all methods": {"on_each_member's_sign": {"agree": 2, "disagree": 0}, "on_each_pair's_order": {"agree": 1, "disagree": 0}}, "LAK against r²SCAN": {"on_each_member's_sign": {"agree": 2, "disagree": 0}, "on_each_pair's_order": {"agree": 1, "disagree": 0}, "mean_difference": 0.4, "mean_absolute_difference_as_percent_of_the_mean_size": 1.9, "mean_absolute_difference_in_changes_between_members_as_percent_of_their_mean_size": 0.0}, "HSE06 against r²SCAN": {"on_each_member's_sign": {"agree": 2, "disagree": 0}, "on_each_pair's_order": {"agree": 1, "disagree": 0}, "mean_difference": 0.5, "mean_absolute_difference_as_percent_of_the_mean_size": 2.3, "mean_absolute_difference_in_changes_between_members_as_percent_of_their_mean_size": 0.0}, "semicore r²SCAN against r²SCAN": {"on_each_member's_sign": {"agree": 2, "disagree": 0}, "on_each_pair's_order": {"agree": 1, "disagree": 0}, "mean_difference": 0.8, "mean_absolute_difference_as_percent_of_the_mean_size": 3.7, "mean_absolute_difference_in_changes_between_members_as_percent_of_their_mean_size": 0.0}}}, {"quantity": "the mean over a film of the mean size of ⁷¹Ga's C_Q over a cell's atoms, in MHz", "methods_and_checks": ["Plane-wave PAW DFT in VASP 6.6.1, with the potentials In_d, Ga_d_GW, Zn, O and H, at 450 eV, in a periodic amorphous cell of about 72 metal atoms, made self-consistent at the one k-point (¼, ¼, ¼). Each run begins with a rough one in PBEsol, which in a charged cell gives a BRMIX warning, as it starts from neutral atoms. Every run is a single point at a structure that r²SCAN relaxed in our DFT code, in a cell that a learned potential had quenched. r²SCAN and LAK are meta-GGAs, and HSE06 is a screened hybrid. A quadrupole coupling, as NMR sees it, is C_Q = eQV_zz/h, where V_zz is the largest principal value in size of the electric field gradient at the nucleus, with the atoms at rest and no spin. η is that tensor's asymmetry, from 0 to 1, and near 1 the sign of C_Q means little. Q is 2.85783 for ²H, −25.58 for ¹⁷O, 772 for ¹¹⁵In, 107 for ⁷¹Ga and 122 for ⁶⁷Zn, in mb (Pyykkö, Mol. Phys. 116, 1328, 2018), the last good to 8%. The cores are frozen, so their polarisation is left out. Semicore r²SCAN frees the s and p shells under the metals' d shells, with their _sv_GW potentials at 520 eV. In, Ga and Zn count as bonded to O within 2.65, 2.35 and 2.5 Å, and to H within 2.45, 2.2 and 2.25, and H to O within 1.3. Against PySCF's r²SCAN with all electrons in 11 small molecules, the gradients at In, Ga and Zn were on average 10 to 12% too small with the usual potentials, and 2 to 4% with semicore ones, which free the next s and p shells. With either they were about 4% too small at O, and 3% too large at H. In four cells of amorphous InGaZnO₄, semicore potentials raised In's by 10%, Ga's by 9% and Zn's by 4%. No value here is corrected for that. In five defects' cells with the usual potentials, a cutoff of 600 eV or four k-points moved an element's in r²SCAN by under 1% on average. No larger cell was tried, and no second code has repeated a film. Against seven measured couplings of Zn, Ga and O in crystalline oxides and hydroxides, r²SCAN's median miss was 20%, which misses our bar of 15%, LAK's 20% and HSE06's 18%. r²SCAN's were 20 to 26% too small at three Ga, 43% at the one Zn, and up to 17% too large at three O. With semicore potentials, which we tried afterwards, its median miss was 18%. We found none at In or H, or in a film. The methods share their atoms, so they can agree on a difference that is only the sample's scatter."], "members": [{"member": "In:Ga:Zn = 3:1:1, cooled at 10 K/ps", "note": "Over 8 values, with a standard error of about 0.6.", "r²SCAN": 16.9, "LAK": 17.0, "HSE06": 17.5, "semicore r²SCAN": 18.4}, {"member": "In:Ga:Zn = 3:2:1, cooled at 10 K/ps", "note": "Over 8 values, with a standard error of about 0.4.", "r²SCAN": 16.1, "LAK": 16.2, "HSE06": 16.8, "semicore r²SCAN": 17.6}], "agreement": {"margin": 0.8, "all methods": {"on_each_member's_sign": {"agree": 2, "disagree": 0}, "on_each_pair's_order": {"agree": 0, "disagree": 0, "too_close_to_tell": 1}}, "LAK against r²SCAN": {"on_each_member's_sign": {"agree": 2, "disagree": 0}, "on_each_pair's_order": {"agree": 0, "disagree": 0, "too_close_to_tell": 1}, "mean_difference": 0.1, "mean_absolute_difference_as_percent_of_the_mean_size": 0.6, "mean_absolute_difference_in_changes_between_members_as_percent_of_their_mean_size": null}, "HSE06 against r²SCAN": {"on_each_member's_sign": {"agree": 2, "disagree": 0}, "on_each_pair's_order": {"agree": 0, "disagree": 0, "too_close_to_tell": 1}, "mean_difference": 0.65, "mean_absolute_difference_as_percent_of_the_mean_size": 3.9, "mean_absolute_difference_in_changes_between_members_as_percent_of_their_mean_size": null}, "semicore r²SCAN against r²SCAN": {"on_each_member's_sign": {"agree": 2, "disagree": 0}, "on_each_pair's_order": {"agree": 0, "disagree": 0, "too_close_to_tell": 1}, "mean_difference": 1.5, "mean_absolute_difference_as_percent_of_the_mean_size": 9.1, "mean_absolute_difference_in_changes_between_members_as_percent_of_their_mean_size": null}}}]}